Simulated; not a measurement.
{"formula": "LiMn5Br12", "space_group": "C2/m", "property": "magnetic ordering temperature, exchange couplings and magnons", "method": {"name": "r²SCAN linear response, with a classical Monte Carlo", "program": "The DFT code and UppASD 6.0.2"}, "notes": ["These values belong to the calculated collinear order, which may well not be the real one, and another order would have others.", "The spins are turned slightly, with all the electrons free to relax, and the energy is mapped on E = −Σ J e·e over pairs of unit vectors, so a positive J favours parallel spins.", "The response leaves out the U with which the crystal was relaxed.", "The model leaves out anisotropy, which can hold a collinear order against a small gain.", "The Curie–Weiss temperature is much rougher than an ordering temperature, and can have the wrong sign where couplings compete.", "A coupling's neighbours are the number of such pairs that an atom of its first site has, on average.", "An element's sites are numbered as they come in the structure.", "The remaining notes are on the crystal's structure and ground state.", "r²SCAN+U+rVV10 can choose the wrong magnetic order, or give one to a crystal that really has none."], "caution": "Some of these results are doubtful; see the notes after them.", "values": {"curie_temperature_K": null, "mean_field_temperature_K": null, "curie_weiss_temperature_K": 26, "model_keeps_the_order": false, "magnon_bandwidth_meV": null, "mean_spins_with_what_they_induce_μB": {"Mn1": 4.97, "Mn2": 4.54, "Mn3": 4.98}, "chief_couplings": [{"pair": "Mn2–Mn2", "distance_Å": 3.78, "neighbours": 1, "J_meV": 5.19}, {"pair": "Mn2–Mn2", "distance_Å": 3.85, "neighbours": 2, "J_meV": 1.83}, {"pair": "Mn2–Mn2", "distance_Å": 7.59, "neighbours": 2, "J_meV": 3.2}, {"pair": "Mn2–Mn2", "distance_Å": 7.79, "neighbours": 1, "J_meV": 0.88}, {"pair": "Mn1–Mn3", "distance_Å": 3.81, "neighbours": 4, "J_meV": -0.42}, {"pair": "Mn1–Mn3", "distance_Å": 3.86, "neighbours": 2, "J_meV": -0.38}, {"pair": "Mn3–Mn3", "distance_Å": 3.82, "neighbours": 2, "J_meV": -0.42}, {"pair": "Mn3–Mn3", "distance_Å": 3.85, "neighbours": 1, "J_meV": -0.4}, {"pair": "Mn1–Mn2", "distance_Å": 8.5, "neighbours": 4, "J_meV": 0.81}]}, "structure": {"cell": {"a": 6.582, "b": 11.571, "c": 12.607, "beta": 80.89}, "sites": [["Li", "2a", 0, 0, 0], ["Mn", "2d", 0, 0.5, 0.5], ["Mn", "4g", 0, 0.3365, 0], ["Mn", "4h", 0, 0.1665, 0.5], ["Br", "4i", 0.1287, 0, 0.6232], ["Br", "4i", 0.2985, 0, 0.1211], ["Br", "8j", 0.1287, 0.3333, 0.6226], ["Br", "8j", 0.2161, 0.1707, 0.881]], "relaxed_in": "r²SCAN+U+rVV10 (U = 1.7 eV on Mn)", "starting_structure": "a guess, made by putting other elements into another crystal's structure, and relaxing or resizing it with learned potentials"}, "ground_state": {"method": "r²SCAN+U+rVV10", "program": "dft", "energy_above_hull_meV_per_atom": 16, "magnetic_order": "ferromagnetic", "kind_of_order_is_decided_in_this_method": false}, "notes_on_the_results": {"notes": ["An oxide or a halide without a gap is often a false metal, whose couplings can be far from the real crystal's.", "In this calculation it is a metal. The moments on Br1 (0.19 μB) and Br3 (0.19 μB) count as induced, and not as spins. Induced moments are by Hirshfeld's partitioning.", "All of one atom's couplings add up to: Mn1 −1.01, Mn2 +23.3, Mn3 −3.05 meV. The model fades them out between 12 and 24 Å, and each sum is of the faded ones, though the chief couplings are given whole. Couplings that aren't listed change these sums markedly.", "Cooled in UppASD, the model ends in a spiral or canted state, 1.1 meV per spin below this order. That gain is 21.7% of the cooled state's energy. In that state the Mn1–Mn3 pairs at 3.81 Å that are parallel in this order have a mean cosine of −0.15, and the Mn2–Mn3 pairs at 8.47 Å that are parallel in this order have a mean cosine of −0.12.", "In a classical Monte Carlo (UppASD) the cooled state orders at 54 K, against 79 K in mean field. Since that state isn't the collinear order that was calculated, neither of its temperatures is given as a value. Couplings from small turns may not hold so far from the calculated order, so they suggest only that turning some spins would lower it.", "The response is on a k-mesh of 245 points, with a smearing of 0.1 eV.", "A metal's distant couplings converge slowly. In our test on 142 metals of up to 16 atoms, by the force theorem, a k-mesh 1.5 times as fine, with the couplings faded out by 36 Å, changed the mean-field temperature by a median 1%. It changed those stiffnesses and magnon speeds that we would give as values by a median 3%, and one in ten by over 14%, and it reversed the order's stability against small turns in 9 of the metals.", "The remaining notes are on the crystal's structure and ground state.", "The magnetic order is undecided, since the lowest states are too close to rank with confidence.", "The ground state's Fermi level lies about 0.2 eV below a gap of about 3.1 eV, with 1 hole between them for every 18 atoms.", "The crystal comes out as a metal with its U, which suits insulators: a U favours moments, and an order of charges or orbitals that would open a gap can be missed."]}, "run_times": {"this_property": ["r²SCAN single point (18 atoms, 32 k-points, spin-polarised, light settings): 28 s on 16 vCPUs (Intel Xeon).", "r²SCAN single point with exchange couplings (18 atoms, 245 k-points, spin-polarised): 22 min on 16 vCPUs (Intel Xeon).", "UppASD, classical Heisenberg Monte Carlo temperature scan with the model's ground state (5 spins and 1,519 couplings per cell, supercells of some thousands of spins): 4.8 min on 2 vCPUs (AMD EPYC).", "Together these used 6.2 vCPU-hours."]}}